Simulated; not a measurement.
{"formula": "In5S8", "space_group": "F-43m", "property": "relaxed structure and formation energy", "method": {"name": "r²SCAN", "program": "dft", "known_error": "On compounds other than oxides and halides in our tests, it missed measured formation enthalpies by 0.06 eV per atom and volumes by 1.6% on average. Its competing phases and elements may have used any of our builds. Put on one zero, their energies agreed within 0.13 meV per atom in nine of ten, but about one magnetic run in fifty ended in another state."}, "notes": ["A learned potential took the relaxation's first steps, and DFT finished it. No distortion of lower symmetry was looked for, except any that an order of spins or orbitals brings, so the crystal may be unstable against one.", "The hull is built from a list of measured and predicted phases of these elements, in the same method. Most of those were relaxed by a learned potential and then loosely by DFT, which in a few left the potential's cell as it was.", "The states at the Fermi level are averaged over about 0.1 eV.", "A label such as In1 counts that element's sites, in the structure's order.", "The formation energy is relative to tetragonal In and orthorhombic S₈.", "Our list of phases has no other structure of this formula, so none was compared.", "The relaxed crystal is itself among the listed phases, one from the Materials Project."], "caution": "Some of these results are doubtful; see the notes after them.", "structure": {"cell": {"a": 10.748}, "sites": [["In", "4a", 0, 0, 0], ["In", "16e", 0.3821, 0.3821, 0.3821], ["S", "16e", 0.1341, 0.1341, 0.1341], ["S", "16e", 0.6221, 0.6221, 0.6221]], "relaxed_in": "r²SCAN", "before_relaxation": {"source": "a calculated one from the Alexandria database", "space_group": "F-43m", "cell": {"a": 10.833}, "sites": [["In", "4a", 0, 0, 0], ["In", "16e", 0.383, 0.383, 0.383], ["S", "16e", 0.1344, 0.1344, 0.1344], ["S", "16e", 0.6226, 0.6226, 0.6226]]}}, "values": {"formation_energy_eV_per_atom": -0.643, "energy_above_hull_meV_per_atom": 94, "cohesive_energy_eV_per_atom": 3.38, "band_gap_eV": 0.0, "states_at_fermi_level_per_eV_per_atom": 0.53, "unenhanced_sommerfeld_coefficient_mJ_per_K2_per_mol_of_atoms": 1.26, "density_g_per_cm3": 4.44, "volume_Å3_per_atom": 23.88, "magnetic_order": "ferromagnetic", "kind_of_order_is_decided_in_this_method": true, "net_moment_μB_per_formula_unit": 1.0, "dimensions_of_bonding": 3, "is_polar": false, "nearest_neighbours_Å": {"In–S": 2.5}, "neighbours": {"In1": "4 S at 2.50 Å [InS₄ tetrahedron]", "In2": "6 S (3 at 2.58 and 3 at 2.68 Å) [InS₆ octahedron, angles 82 to 93°]", "S1": "4 In (1 at 2.50 and 3 at 2.68 Å)", "S2": "3 In at 2.58 Å"}, "shortest_distances_of_other_pairs_Å": {"In–In": 3.58}, "lowest_mixture_of_other_formulas": [{"formula": "In2S3", "space_group": "I4_1/amd", "share_of_atoms": 0.962, "formation_energy_eV_per_atom": -0.767, "structure_is_from": "the Materials Project"}, {"formula": "S", "share_of_atoms": 0.038}], "energy_above_that_mixture_meV_per_atom": 94}, "notes_on_the_results": {"notes": ["Through its 4 S, In1 shares corners with 12 In (In–S–In 120°). Through its 6 S, In2 shares edges with 6 In, and corners with 3 In (In–S–In 120°).", "DFT often gives a metal weak moments that the real one lacks, so this one's may not be real."]}, "run_times": {"relaxation_and_ground_state": ["The learned potential PET-MAD, first guess at the structure, which DFT may not use (13 atoms): 12 s on 4 vCPUs (AMD EPYC).", "r²SCAN single point, 6 runs (13 atoms): from 7 s (5×5×5 k-mesh, light settings) to 28 s (7×7×7 k-mesh, spin-polarised) on 4 vCPUs (AMD EPYC), summing to 89 s.", "r²SCAN single point, 3 runs (26 atoms, 108 k-points, spin-polarised, light settings): 19 to 30 s each on 16 vCPUs (AMD EPYC), summing to 69 s.", "r²SCAN relaxation (13 atoms, 5×5×5 k-mesh, spin-polarised, 6 steps): 12 s on 16 vCPUs (AMD EPYC).", "r²SCAN relaxation (13 atoms, 5×5×5 k-mesh, 5 steps): 20 s on 4 vCPUs (AMD EPYC).", "r²SCAN single point (13 atoms, 5×5×5 k-mesh, spin-polarised, light settings): 40 s on 16 vCPUs (AMD EPYC).", "r²SCAN single point with band energies, 2 runs (13 atoms, 7×7×7 k-mesh, spin-polarised): 12 s (bands at 13 k-points) and 18 s (bands at 47 k-points) on 16 vCPUs (AMD EPYC).", "Together these used 48 vCPU-minutes."]}}